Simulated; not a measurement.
{"step": "Hacac* → acac* + H*", "abbreviations": {"Hacac": "acetylacetone (enol), C5H8O2", "acac": "acetylacetonate, C5H7O2"}, "face": "Mo(321)", "about": "Part of a network of reactions for the thermal atomic layer deposition of Mo on itself. The slab was cut from the crystal at rev-vdW-DF2's lattice (a = 3.149 Å), and is 8.2 Å thick, with its lowest 45% of atoms held. It has narrow (110) terraces, between close-packed steps. In rev-vdW-DF2's tests of this slab with Cl, CO and an adatom, a finer k-mesh than the energies' moved an energy of adsorption by up to 0.02 eV (0.9%), a wider cell (where the site was the same) by 0.010 eV (0.5%), and more held layers by 0.007 eV (0.4%), where the percentages are of those energies' mean size.", "method": "Plane-wave PAW DFT in our DFT code. rev-vdW-DF2 made the structures and vibrations, from starts that learned potentials proposed, and r²SCAN+rVV10, optB88-vdW and RPBE are single points on those structures. optB88-vdW is close kin to rev-vdW-DF2, so their agreement shows little, and RPBE has no dispersion, so it binds large fragments too weakly. A star marks what is adsorbed. Each fragment is alone in its cell on a clean face, where a film that grows is crowded and rough. Energies are electronic, with no zero-point energy unless they say so. The slab is Mo66, with its lowest 30 atoms held, in a cell of 1.11 nm² by 25 Å, with a dipole correction. Its k-mesh is 2×2 shifted for structures and 3×3 for energies, which are extrapolated from a Gaussian smearing of 0.2 eV. Each energy had a search for lower electronic states. rev-vdW-DF2's also tested for a magnet, and the other methods have spin only where it found one. Wavenumbers are with the slab held still, so by the reduced mass the stretch of a bond to one of its atoms is too low, by up to about half where that atom is much the lighter. Reactants and products are each at their lowest found, and apart, from runs that aren't among those timed here. Free molecules and solids were relaxed in rev-vdW-DF2 too, in cells and meshes of their own, and each method has one cutoff for them and the slab. Atoms count as bonded within 1.22 times the sum of their covalent radii plus 0.1 Å, and hollows of different stacking aren't told apart.", "search": "The learned potential PET-MAD began 18 scans and 40 guesses with the bonds half made, and refined the lowest, which it also tried at 24 other places. Another learned potential climbed from 32 copies of the lowest tops. DFT tried 3 of the lowest paths, and a lower one may exist. Moves between sites and conformers are taken to be faster than the step. One calculator jumped between all these structures, which is the likely cause of any warning on its trajectory's energy.", "known_errors": ["Against 15 barriers of small molecules on Ru, Rh, Ir and NiAl, derived from measurements (three are those of functionals that match molecular beams, one of them RPBE), the mean absolute error was 0.41 eV (46% of the mean size) in rev-vdW-DF2, 0.50 (55%) in r²SCAN+rVV10, 0.35 (39%) in optB88-vdW and 0.16 (18%) in RPBE. On average rev-vdW-DF2 put the 7 from the gas 0.56 eV (77%) too low, the 5 splittings on the surface 0.29 eV (31%) too low and the 3 recombinations 0.28 eV (22%) too high. In rev-vdW-DF2, 29 differences between them of over 0.2 eV (0.87 on average) were 58% off, and 86% had the right sign. So rev-vdW-DF2 missed our pass mark (0.2 eV and 25%, with differences under 50% off and 85% right in sign). RPBE met it. Trends between faces are barely tested. No measured case had a halogen, a precursor or a large ligand, or was on Mo or a silicide.", "A random 162 steps were searched again on PET-MAD alone, about three times as hard and from another seed. In rev-vdW-DF2 its top was over 0.1 eV lower (about 14% of a typical barrier) in 24, and that much higher in 11. Only 10 of the lower ones were converged saddles that lead to the products, and those were at most 0.5 eV lower.", "As a test of the program alone, VASP made r²SCAN+rVV10 single points on the same structures for 1099 steps of smaller fragments without spin. Its barriers differed from our DFT code's by a mean 0.004 eV (0.6% of their mean size), and by at most 0.03."], "outcome": "The top is a saddle that was converged on DFT's forces, with a negative curvature along its mode. DFT relaxations from its two sides gave the structures before and after it. Those could stop at 0.05 eV/Å, so either may be a shelf and no true minimum.", "top_above_the_reactants_eV": {"rev-vdW-DF2": 0.49, "r²SCAN+rVV10": 0.57, "optB88-vdW": 0.55, "RPBE": 0.59, "range": "0.10 eV, 18% of their mean size (0.08 eV without RPBE)"}, "top_above_the_free_molecule_eV": {"rev-vdW-DF2": -2.4, "r²SCAN+rVV10": -2.76, "optB88-vdW": -2.37, "RPBE": -0.81, "range": "1.95 eV, 94% of their mean size (0.39 eV without RPBE)", "signs": "agree"}, "reaction_energy_eV": {"rev-vdW-DF2": -1.27, "r²SCAN+rVV10": -1.37, "optB88-vdW": -1.23, "RPBE": -1.01, "range": "0.36 eV, 30% of their mean size (0.14 eV without RPBE)", "signs": "agree"}, "rates": {"about": "By transition-state theory, at kT/h over the highest in free energy of the top and the two sides, with no tunnelling, diffusion or count of equivalent paths. Where two fragments meet, a constant is per site, and is to be multiplied by both coverages. The adsorbate's atoms vibrate harmonically on a rigid slab, with imaginary modes and those under 50 cm⁻¹ raised to that, which understates the entropy of what is loosely bound.", "°C": [200, 300, 400], "forward": {"rev-vdW-DF2_zero_point_change_to_the_top_eV": -0.19, "rev-vdW-DF2_prefactor_over_the_top_at_300_°C_per_s": "5.2e+12", "log10_rate_constant_per_s": {"rev-vdW-DF2": [9.4, 10.1, 10.5], "r²SCAN+rVV10": [8.7, 9.4, 9.9], "optB88-vdW": [8.9, 9.6, 10.1], "RPBE": [8.4, 9.2, 9.8], "range": [1.0, 0.9, 0.7], "range_without_RPBE": [0.7, 0.7, 0.6]}}, "backward": {"rev-vdW-DF2_zero_point_change_to_the_top_eV": -0.03, "rev-vdW-DF2_prefactor_over_the_top_at_300_°C_per_s": "2.7e+13", "log10_rate_constant_per_s": {"rev-vdW-DF2": [-5.1, -1.8, 0.5], "r²SCAN+rVV10": [-6.9, -3.3, -0.8], "optB88-vdW": [-5.2, -1.9, 0.4], "RPBE": [-3.4, -0.4, 1.7], "range": [3.5, 2.9, 2.5], "range_without_RPBE": [1.8, 1.5, 1.3]}}, "from_the_gas": {"about": "Of an ideal gas that is trapped at every collision, and then either leaves or takes this step, on 15 sites a nm².", "collisions_per_site_and_s_at_10_Pa": [8100.0, 7300.0, 6800.0], "log10_chance_per_collision": {"rev-vdW-DF2": [0.0, 0.0, 0.0], "r²SCAN+rVV10": [0.0, 0.0, 0.0], "optB88-vdW": [0.0, 0.0, 0.0], "RPBE": [0.0, 0.0, 0.0], "range": [0.0, 0.0, 0.0], "range_without_RPBE": [0.0, 0.0, 0.0]}}}, "in_rev-vdW-DF2": {"apart": {"Hacac*": "C to 1 Mo (×2); O to 2 Mo; C to 2 Mo; O to 1 Mo", "acac*": "C to 1 Mo; O to 2 Mo (×2); C to 2 Mo (×2)", "H*": "H to 2 Mo"}, "along_the_path": {"before": {"eV_against_the_top_on_the_structures_mesh": -0.48, "parting_O14–H15_Å": 0.99, "bonded": "C to 1 Mo (×2); O to 2 Mo; C to 2 Mo; O to 1 Mo"}, "top": {"eV_against_the_top_on_the_structures_mesh": 0.0, "parting_O14–H15_Å": 1.32, "bonded": "C to 1 Mo (×2); O to 2 Mo; C to 2 Mo; O to 1 Mo; H to 1 Mo"}, "after": {"eV_against_the_top_on_the_structures_mesh": -1.55, "parting_O14–H15_Å": 3.16, "bonded": "C to 1 Mo (×2); O to 2 Mo; C to 2 Mo; O to 1 Mo; H to 3 Mo"}}, "at_the_top": {"bonds_to_the_slab_Å": {"C5–Mo(s)": [2.48], "O6–Mo(s)": [2.19, 2.2], "C7–Mo(s)": [2.4], "C9–Mo(s)": [2.35, 2.38], "O14–Mo(s)": [2.1], "H15–Mo(s)": [2.06]}, "own_bonds_Å": {"C1–C5": 1.5, "C5–O6": 1.36, "C5–C7": 1.39, "C7–C9": 1.47, "C9–C10": 1.51, "C9–O14": 1.43}, "bader_charge_e": -1.19, "bader_charges_e": {"C1": 0.01, "C5": 0.49, "O6": -1.12, "C7": -0.12, "C9": 0.18, "C10": 0.04, "O14": -0.98}, "work_function_eV": {"clean": 4.45, "with_it": 4.08}, "d_band_centre_of_the_bonded_atoms_when_clean_eV": -0.15, "largest_move_of_a_slab_atom_Å": 0.21, "wavenumbers_cm-1": "1391i 78 98 104 117 153 175 214 231 269 332 360 374 402 462 497 557 587 783 820 859 881 936 981 990 1006 1025 1082 1170 1217 1281 1347 1354 1402 1408 1422 1428 1504 2908 2914 2967 2986 2998 3024 3033", "structure_Å": "C1 0.00 0.00 2.42; H2 0.59 -0.72 1.83; H3 0.11 -0.26 3.49; H4 0.41 1.01 2.26; C5 -1.45 -0.04 2.07; O6 -2.02 -1.25 1.80; C7 -2.25 1.09 2.04; H8 -1.74 2.05 2.05; C9 -3.72 1.13 2.02; C10 -4.49 0.44 3.12; H11 -4.31 0.94 4.09; H12 -5.57 0.45 2.91; H13 -4.17 -0.61 3.21; O14 -4.19 2.47 1.82; H15 -3.61 2.95 0.73; Mo(s) -3.02 -0.19 0.16; Mo(s) -1.09 -2.22 0.08; Mo(s) -5.00 1.58 0.09"}}, "notes": ["No barrier was sought between the gas and its adsorbed state."], "run_times": ["a search for a fragment's poses with the learned potential PET-MAD (81 atoms): 453 s on 16 vCPUs (AMD EPYC).", "a search for a step's saddles with the learned potential PET-MAD (81 atoms): 885 s on 16 vCPUs (Intel Xeon).", "rev-vdW-DF2 search for a saddle and its ends in our DFT code, with the learned potential PET-MAD choosing the steps (81 atoms): 2,363 s on 16 vCPUs (Intel Xeon).", "rev-vdW-DF2 relaxation of a slab in our DFT code (66 atoms): 29 s on 16 vCPUs (AMD EPYC).", "rev-vdW-DF2 single point on a slab in our DFT code, with a search for lower electronic states, 3 runs (66 to 81 atoms): 16 to 1,507 s each on 16 vCPUs (AMD EPYC, Intel Xeon).", "r²SCAN+rVV10 single point on a slab in our DFT code, with a search for lower electronic states, 2 runs (66 to 81 atoms): 117 to 169 s each on 16 vCPUs (AMD EPYC).", "optB88-vdW single point on a slab in our DFT code, with a search for lower electronic states, 2 runs (66 to 81 atoms): 36 to 84 s each on 16 vCPUs (AMD EPYC, Intel Xeon).", "RPBE single point on a slab in our DFT code, with a search for lower electronic states, 2 runs (66 to 81 atoms): 34 to 51 s each on 16 vCPUs (AMD EPYC).", "searches for saddles and their ends with a learned potential, and not DFT (81 atoms): 20 s on one shared H100.", "rev-vdW-DF2 force constants of an adsorbate by finite differences in our DFT code, 3 runs (81 atoms): 497 to 2,186 s each on 16 vCPUs (AMD EPYC, Intel Xeon)."]}